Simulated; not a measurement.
{"formula": "YMg2Rh3", "space_group": "P-3m1", "property": "Bader charges", "method": {"name": "r²SCAN, with Bader's analysis of the density", "program": "our DFT code", "known_error": "In our tests on over 100 crystals, our DFT code's and VASP's mean charges of an element differed by 0.01 e in the median, and by about 0.3 e at most, in perchlorates, where our DFT code's match a calculation with all the electrons."}, "notes": ["Sites are numbered by element in the order of the structure's list, and are given only where an element's atoms differ by 0.05 e or more.", "A Bader charge is not an oxidation state: in a salt it's usually smaller, and in an alloy it also counts how the atoms share the space.", "Our own script averages the atoms' charges, and gives any maximum of the density on a bond between two like atoms of a non-metal or metalloid to those atoms.", "Electrons between the atoms, as in an electride, count as an atom's unless the density has a maximum there."], "values": {"mean_charges_e": {"Y": 1.58, "Mg": 1.58, "Rh": -1.58}, "charges_of_unlike_sites_e": {"Rh1": -1.57, "Rh2": -1.61, "Rh3": -1.55}, "mean_basin_volumes_Å3": {"Y": 13.3, "Mg": 5.5, "Rh": 24.9}}, "structure": {"cell": {"a": 4.528, "c": 11.153}, "sites": [["Y", "2d", "1/3", "2/3", 0.1727], ["Mg", "1a", 0, 0, 0], ["Mg", "1b", 0, 0, 0.5], ["Mg", "2d", "1/3", "2/3", 0.656], ["Rh", "2c", 0, 0, 0.2589], ["Rh", "2d", "1/3", "2/3", 0.4211], ["Rh", "2d", "1/3", "2/3", 0.9163]], "relaxed_in": "r²SCAN", "starting_structure": "a calculated one from the Alexandria database"}, "ground_state": {"method": "r²SCAN", "program": "our DFT code", "energy_above_hull_meV_per_atom": 8, "magnetic_order": "none"}, "notes_on_the_results": {"notes": ["The remaining notes are on the crystal's structure and ground state.", "The crystal lies 8 meV per atom above another structure of this formula, one from our own calculations in space group P-3m1 too but with its atoms arranged differently."]}, "run_times": {"this_property": ["Our DFT code, r²SCAN single point with Bader charges (12 atoms, 605 k-points): 30 s on 4 vCPUs (AMD EPYC)."]}}